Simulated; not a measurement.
{"formula": "InAs", "space_group": "F-43m", "property": "a dopant's or impurity's charge states, levels and formation energy", "of": {"defect": "F on As's site"}, "series": ["Guests on As's site in InAs (F-43m)", "F on As's site in different crystals"], "results": {"r²SCAN+rVV10": {"method": {"name": "r²SCAN+rVV10 supercell at one k-point, searched from several starting structures in PBEsol, corrected for its size, and set against HSE06's band edges, with the energies of the states that are stable or nearly so from a larger supercell of 128 atoms at four k-points", "program": "VASP 6.6.1 for the supercells and the alignment of the band edges, and our DFT code for the host's permittivities, gap in HSE06 and competing phases, with our own scripts for the search, the relaxations and the size correction", "known_error": "As it's run here, against 16 measured levels of s and p elements on a site (12 in Si or Ge), this method was 0.09 eV off on average, or 7% of the gap (34% at worst), where guessing mid-gap is 31% off. That passed our mark. It gave no value for 2 more. For impurities of all sorts it missed our pass mark in Ge, since it lacked over a fifth of the levels and it often mistook the change from one guest to another: 29 levels were 24% of the gap off on average, and mostly too high. The tests of the method as it's run here weren't blind: the calculation, and our rules for which values count, were refined after results on those cases had been seen, though nothing was fitted to them. Formation energies were checked only for 8 interstitial 3d metals in Si, and were 0.43 eV (16%) from measured ones on average, and mostly too low.", "formation_energies": "They are VASP's, all raised by 0.01 eV, which is our DFT code's difference from it on single points at a charge of +2, each with its own elements. That is because VASP's PAW files here are lighter."}, "values": {"host_band_gap_in_HSE06_eV": 0.43, "stable_charges": [2, 0], "further_charges_may_be_stable": true, "transition_levels": [{"charges": "+2/0", "above_valence_band_eV": 0.32, "below_conduction_band_eV": 0.11}], "formation_energy_with_fermi_level_at_valence_band_top_eV": {"+2": 0.92, "0": 1.56}, "formation_energy_with_fermi_level_in_mid_gap_eV": 1.34, "growth_for_these_energies": {"favours_the_defect": "most", "chemical_potentials_from_elements_at_0_K_eV": {"F": -3.81, "As": -0.72}, "in_equilibrium_with": ["elemental In", "solid InF₂ (structure from our own calculations)"]}}, "bader_charges": {"method": "Bader's partition of r²SCAN+rVV10's density in our DFT code, on VASP's structures and spins, in units of e. They are usually much smaller than formal charges.", "by_the_cell's_charge": {"+2": {"guest": -0.8, "atom_that_it_replaces": -0.84, "nearest_neighbours": [{"element": "In", "count": 2, "mean_charge": 1.07, "in_the_perfect_crystal": 0.84}]}, "0": {"guest": -0.84, "atom_that_it_replaces": -0.84, "nearest_neighbours": [{"element": "In", "count": 2, "mean_charge": 1.03, "in_the_perfect_crystal": 0.84}]}}}, "second_code": {"method": "Our DFT code repeated the stable states in r²SCAN+rVV10 as single points on VASP's structures and spins, with its own PAW files and its own energies of the elements. It then searched each for a lower electronic state, with the spin free and the atoms held. The structures, the band edges, any change in a larger supercell and any hydrogen-like estimate are taken from the first calculation, so those aren't checked.", "formation_energy_from_the_elements_in_mid_gap": {"VASP_eV": -1.75, "dft_eV": -1.75, "difference_as_percent": 0.5}, "search_by_charge": {"+2": "It found no state more than 0.05 eV lower.", "0": "It found no state more than 0.05 eV lower."}}}, "HSE06": {"method": {"name": "HSE06 supercell at one k-point, with the atoms relaxed from where r²SCAN+rVV10 left them after a search in PBEsol, and corrected for its size, with r²SCAN+rVV10's changes of energy in a larger supercell of 128 atoms at four k-points", "program": "Our DFT code, after the semilocal runs in VASP 6.6.1, with our own scripts for the search, the relaxations and the size correction", "known_error": "As it's run here, against 18 measured levels of s and p elements on a site (13 in Si or Ge), this method was 0.08 eV off on average, or 9% of the gap (36% at worst), and mostly too high, where guessing mid-gap is 32% off. That passed our mark. For impurities of all sorts it missed our pass mark in Ge, since it lacked over a fifth of the levels and it often mistook the change from one guest to another: 30 levels were 24% of the gap off on average, and mostly too high. The tests of the method as it's run here weren't blind: the calculation, and our rules for which values count, were refined after results on those cases had been seen, though nothing was fitted to them."}, "values": {"host_band_gap_eV": 0.43, "stable_charges": null, "transition_levels": [{"charges": "+2/+1", "above_valence_band_eV": null, "below_conduction_band_eV": null}, {"charges": "+1/0", "above_valence_band_eV": null, "below_conduction_band_eV": null}]}}, "DD-RSH-CAM": {"method": {"name": "DD-RSH-CAM supercell at one k-point, with the atoms relaxed from where r²SCAN+rVV10 left them after a search in PBEsol, and corrected for its size, with r²SCAN+rVV10's changes of energy in a larger supercell of 128 atoms at four k-points", "program": "Our DFT code, after the semilocal runs in VASP 6.6.1, with our own scripts for the search, the relaxations and the size correction", "known_error": "As it's run here, against 16 measured levels of s and p elements on a site (13 in Si or Ge), this method was 0.10 eV off on average, or 10% of the gap (42% at worst), and mostly too high, where guessing mid-gap is 31% off. That passed our mark. It gave no value for 2 more. For impurities of all sorts it missed our pass mark in Ge, since it lacked over a fifth of the levels and it often mistook the change from one guest to another: 30 levels were 23% of the gap off on average, and mostly too high. The tests of the method as it's run here weren't blind: the calculation, and our rules for which values count, were refined after results on those cases had been seen, though nothing was fitted to them."}, "values": {"host_band_gap_eV": 0.53, "stable_charges": null, "transition_levels": [{"charges": "+2/0", "above_valence_band_eV": null, "below_conduction_band_eV": null}]}}}, "agreement": "This defect has settled charges or levels only in r²SCAN+rVV10, so no other functional confirms them.", "formation_energy_from_the_elements_in_mid_gap": {"about": "The guest comes from its element at 0 K, and any atom that it replaces returns to its own, so no compound limits their chemical potentials. The Fermi level is in the middle of HSE06's gap, and each method has its own lowest charge there. The elements have r²SCAN's structures and magnetic orders in each method, but for weak moments and moves worth under 0.05 eV, and any change that r²SCAN found in a larger supercell is added in each. Unless it's noted otherwise, the r²SCAN and rev-vdW-DF2 values are VASP's, shifted by our DFT code's difference from it on single points in r²SCAN. The HSE06 value comes from the same code and supercells as its levels, with no dispersion forces. The rev-vdW-DF2 value comes from single points in VASP on r²SCAN's structures and spins, at each charge within 0.5 eV of the lowest in r²SCAN. HSE06's and rev-vdW-DF2's formation energies haven't been checked against measurements. The charge in mid-gap is +2 in r²SCAN+rVV10, 0 in rev-vdW-DF2.", "r²SCAN+rVV10": {"program": "VASP, shifted towards our DFT code", "charge": 2, "energy_eV": -1.75}, "HSE06": {"no_value": "It isn't settled in this method."}, "rev-vdW-DF2": {"program": "VASP, shifted towards our DFT code", "charge": 0, "energy_eV": -1.89}, "agreement": {"on_the_sign": "they agree", "spread_eV": 0.14, "spread_as_percent_of_the_mean_size": 8}}, "explaining_quantities": {"about": "These are for the first supercell, and the charges that came out stable, except those whose energy is only an estimate. Each functional relaxes from the last one's structure, and stops once it's predicted to gain under 8 meV more (16 in r²SCAN, after its first step), so distances may be a few hundredths of an Å off its own minimum, or still the last one's. One k-point can split bonds that should be equal, by as much as 6% for a soft centre in a narrow gap, and so a splitting of that size doesn't show a real distortion. A guest's move off its site may be false too. Orbitals are Kohn–Sham ones at the supercell's one k-point, which misses the band edges, and count from that functional's own valence-band top with no correction for the cell's charge, so they aren't transition levels. The nearest atoms needn't all be bonded.", "host_band_edges_on_r²SCAN+rVV10's_structure_with_the_mean_potentials_aligned": {"r²SCAN+rVV10": {"valence_band_top_eV": 0.0, "conduction_band_bottom_eV": 0.13}, "HSE06": {"valence_band_top_eV": -0.16, "conduction_band_bottom_eV": 0.26}}, "host_static_permittivity_in_HSE06_principal_values": [14.7, 14.7, 14.7], "r²SCAN+rVV10": {"moments_and_shares": "within VASP's atomic spheres", "nearest_atoms_of_the_replaced_atom_Å": {"In": [2.63, 2.63, 2.64, 2.64]}, "by_charge": {"+2": {"nearest_atoms_Å": {"In": [2.25, 2.26, 3.44, 3.71]}, "guest_off_its_site_Å": 0.75, "largest_move_of_a_host_atom_Å": 0.5, "the_cell's_moment_μB": 0, "highest_filled_orbital": {"eV": -0.23, "percent_on_the_guest": 0}, "lowest_empty_orbital": {"eV": 0.93, "percent_on_the_guest": 4}}, "0": {"nearest_atoms_Å": {"In": [2.24, 2.24, 3.04, 3.09]}, "guest_off_its_site_Å": 1.1, "largest_move_of_a_host_atom_Å": 0.56, "the_cell's_moment_μB": 0, "highest_filled_orbital": {"eV": -0.17, "percent_on_the_guest": 0}, "lowest_empty_orbital": {"eV": 1.42, "percent_on_the_guest": 2}}}}, "HSE06": {"moments_and_shares": "Hirshfeld's and Voronoi's, in our DFT code", "nearest_atoms_of_the_replaced_atom_Å": {"In": [2.63, 2.63, 2.64, 2.64]}, "by_charge": {"+2": {"is_settled": false, "nearest_atoms_Å": {"In": [2.25, 2.26, 3.54], "As": [3.76]}, "guest_off_its_site_Å": 0.77, "largest_move_of_a_host_atom_Å": 0.56, "the_cell's_moment_μB": 0, "highest_filled_orbital": {"eV": -0.29, "percent_on_the_guest": 0}, "lowest_empty_orbital": {"eV": 1.46, "percent_on_the_guest": 10}}}}, "DD-RSH-CAM": {"moments_and_shares": "Hirshfeld's and Voronoi's, in our DFT code", "nearest_atoms_of_the_replaced_atom_Å": {"In": [2.63, 2.63, 2.64, 2.64]}, "by_charge": {"+2": {"is_settled": false, "nearest_atoms_Å": {"In": [2.21, 2.21, 3.67, 3.7]}, "guest_off_its_site_Å": 0.81, "largest_move_of_a_host_atom_Å": 0.52, "the_cell's_moment_μB": 0, "highest_filled_orbital": {"eV": -0.28, "percent_on_the_guest": 0}, "lowest_empty_orbital": {"eV": 1.45, "percent_on_the_guest": 10}}, "0": {"is_settled": false, "nearest_atoms_Å": {"In": [2.19, 2.2, 3.11, 3.14]}, "guest_off_its_site_Å": 1.16, "largest_move_of_a_host_atom_Å": 0.55, "the_cell's_moment_μB": 0, "highest_filled_orbital": {"eV": -0.22, "percent_on_the_guest": 0}, "lowest_empty_orbital": {"eV": 1.86, "percent_on_the_guest": 3}}}}}, "structure": {"host": {"relaxed_in": "r²SCAN+rVV10", "relaxed_by": "our DFT code", "cell": {"a": 6.082}, "sites": [["In", "4a", 0, 0, 0], ["As", "4c", 0.25, 0.25, 0.25]], "starting_structure": "a measured one from the Crystallography Open Database"}, "defect_in_r²SCAN+rVV10": {"supercell_vectors_Å": [[9.123, 0.0, -9.123], [0.0, 9.123, -9.123], [9.123, 9.123, 0.0]], "the_16_nearest_atoms_from_the_guest_by_charge_Å": {"+2": [["In", 1.39, -0.9, 1.53], ["In", -1.54, -0.9, -1.39], ["In", 1.66, 2.52, -1.66], ["In", -1.89, 2.57, 1.89], ["As", 2.94, -2.33, 0.01], ["As", -0.02, -2.33, -2.94], ["As", -3.1, -2.3, 0.16], ["As", -0.16, -2.3, 3.1], ["As", 2.95, 0.69, -2.95], ["As", 2.88, 0.69, 3.06], ["As", -3.06, 0.7, -2.88], ["In", 1.45, -3.92, -1.46], ["In", -1.63, -3.9, 1.62], ["As", -3.17, 0.72, 3.16], ["In", 4.51, -0.79, -1.42], ["In", 1.42, -0.79, -4.52]], "0": [["In", -1.54, -0.65, -1.5], ["In", 1.5, -0.64, 1.54], ["In", 1.1, 2.6, -1.11], ["In", -1.17, 2.62, 1.15], ["As", 3.06, -2.01, -0.04], ["As", 0.03, -2.02, -3.06], ["As", -0.07, -2.01, 3.1], ["As", -3.1, -2.01, 0.08], ["In", 1.52, -3.55, -1.52], ["In", -1.56, -3.54, 1.57], ["As", 2.85, 1.24, -2.85], ["As", -2.91, 1.24, 2.9], ["As", -2.98, 1.07, -2.94], ["As", 2.95, 1.06, 2.99], ["In", 4.48, -0.35, -1.53], ["In", 1.53, -0.35, -4.48]]}}}, "notes": {"on all the methods": ["Charges from +2 to 0 were calculated, in a supercell of 54 atoms whose images lie 12.9 Å apart. There, at one mean-value k-point, away from Γ, VASP relaxed 43 defect structures with PBEsol, and then, with r²SCAN+rVV10, the best at each charge that the defect held. A relaxation stops, often at its first step in the second functional, once it is predicted to gain under 4 meV more in the first or 8 meV in the second (16 after its first step), and that gain is counted. One that runs out of steps may have up to 50 meV left. The size correction (after Kumagai and Oba) uses a static permittivity of 14.7, from our DFT code's perturbation theory with HSE06. Of the structures in PBEsol, 28 began from random distortions, at charges of +2, +1 and 0, and two of these came to no usable end. Where PBEsol left other forms near the best there, the lowest few were relaxed in r²SCAN+rVV10 too. Last, five in PBEsol began from the best structure of a nearby charge. That stage found no clearly lower state that is counted.", "Only the nearest neighbours are listed, so longer bonds may be left out.", "Every value leaves out spin–orbit coupling, which in r²SCAN+rVV10 narrows the host's gap by 0.11 eV (80%).", "The host was relaxed with its symmetry kept. On a coarser k-mesh that both codes took, VASP's gap with the supercell's PAW files differs from our DFT code's in HSE06 by −0.006 eV (−1.5%), and in DD-RSH-CAM by −0.042 eV (−7.8%). The conduction-band bottom is set by our DFT code's gap, so depths below it from VASP's cells would change by as much against VASP's own.", "DD-RSH-CAM's share of exact exchange comes from the electronic permittivity in HSE06, since r²SCAN nearly closes the gap, and wasn't made self-consistent. Fitted to the screening in the random-phase approximation on r²SCAN's bands, its inverse range is 1.17 Å⁻¹.", "Spin–orbit coupling closes the host's gap in r²SCAN, or nearly does, and may invert its bands, so that gap's change may understate how far the edges move.", "The search can still miss a lower structure. In 91 settled defects of a random sample, twelve further random starting structures at each charge that they held lowered the least energy at some Fermi level by over 0.1 eV in 11, in r²SCAN's first supercell. The median of those falls was 0.4 eV (17% of the gap), and the largest 1.9 eV. Counting unstable charges too, 27 of 424 states fell by over 0.1 eV. This record's values include no such further random structures.", "To scale any error here, 0.1 eV is 23% of this crystal's gap in HSE06. The tests and other runs of ours that the methods' notes cite mostly used earlier builds of the programs."], "on r²SCAN+rVV10": ["Aligned by the mean electrostatic potential, HSE06's valence-band top lies 0.16 eV below r²SCAN+rVV10's, and its conduction-band bottom 0.14 eV above r²SCAN+rVV10's, whose gap is 0.13 eV with the supercell's settings. Unless it is said below, a deep level stays put while those edges move, so its depth changes by that edge's shift.", "With r²SCAN+rVV10, VASP also relaxed the states that are stable or nearly so in a larger supercell, of 128 atoms whose images lie 17.2 Å apart, and corrected them likewise. That changed their energies by +0.02 eV at +2, +0.11 eV at +1 and +0.04 eV at 0. In that cell they and the perfect crystal were last relaxed with four k-points in place of one, which by itself changed their energies by up to 0.06 eV. The results include those changes, while the structures are the first cell's. Any other charge takes the change of the nearest one that was repeated. Counting from the valence-band top, the first cell alone gave (+2/0) unsettled at 0.31 eV.", "The level (+2/0) is where those two charges cross, but the charge +1 may be stable between them, since no sure result came of the search for a distortion that traps its electron. The charge of 0 may not be stable at all, since the state at a charge of +1 may lie lower.", "At a charge of +2, it has 2 In at 2.26 Å, where As had 4 In at 2.63 Å (of which 2 In are now 3.44 to 3.71 Å away), and lies 0.8 Å off the site. At a charge of 0, it has 2 In at 2.24 Å, where As had 4 In at 2.63 Å (of which 2 In are now 3.04 to 3.09 Å away), and lies 1.1 Å off the site.", "No run was made at a negative charge, since the search stops where PBEsol shows no level of the defect's own for more electrons, so such a state isn't ruled out. No sure result came of the search for a distortion that traps an electron at a charge of +2, so a lower state at a charge of +1 may have been missed.", "These further numbers aren't settled. By r²SCAN+rVV10's own states, at +2, +1 and 0, (+2/+1) lies 0.16 eV inside the conduction band.", "F₂ is taken as no richer than at 1000 K and 1 bar, and all else is at 0 K.", "The chemical potentials rest on energies at 0 K in r²SCAN+rVV10, by our DFT code, of the elements, the host and any competing phases, each relaxed within its symmetry and searched for lower magnetic states in small cells. Those phases were picked from lists of known and predicted crystals by earlier calculations and learned potentials' estimates, so one may have been missed. Unmeasured cells that seem to be only the host with a little of the guest weren't counted.", "The potentials depend on a compound of which our lists have no measured structure. If it isn't really so stable, the defect would usually cost less."], "on HSE06": ["Our DFT code then relaxed the perfect cell and three of the defect's structures in HSE06, on the same lattice but without dispersion forces. The perfect cell's atoms hardly moved. The valence-band top is the perfect cell's highest level, moved by HSE06's step from its k-point to the true top, and the gap of 0.4 eV is HSE06's by our DFT code.", "At each structure's end our DFT code searched for a lower electronic state, with the net spin free. The atoms were held in that search, so it can miss a state that is lower only once they have moved. For the states that count it found none more than 0.03 eV lower.", "With r²SCAN+rVV10, VASP also relaxed the states that are stable or nearly so in a larger supercell, of 128 atoms whose images lie 17.2 Å apart, and corrected them likewise. That changed their energies by +0.02 eV at +2, +0.11 eV at +1 and +0.04 eV at 0. In that cell they and the perfect crystal were last relaxed with four k-points in place of one, which by itself changed their energies by up to 0.06 eV. HSE06 wasn't run in that cell, and its energies at those charges are given the same changes. Any other charge takes the change of the nearest one that was repeated.", "As the Fermi level rises through the gap, the defect's charge seems to go from +2 to +1, then 0. (+2/+1) isn't settled: at a charge of +1, no sure result came of the search for a distortion that traps its electron. (+1/0) isn't settled: at a charge of +1, no sure result came of the search for a distortion that traps its electron. It isn't known whether the defect can turn negative.", "Counting from the valence-band top, the study from r²SCAN+rVV10's energies, in the same gap, has (+2/0) unsettled at 0.32 eV.", "At a charge of +2, it has 2 In at 2.26 Å, where As had 4 In at 2.63 Å (of which 2 In are now 3.54 to 3.76 Å away), and lies 0.8 Å off the site.", "At a charge of 0 it can rearrange, but the best such structure that was found misses being stable by 0.13 eV where it comes nearest: it has 2 In at 2.24 Å, where As had 4 In at 2.63 Å (of which 2 In are now 3.07 to 3.12 Å away), and lies 1.1 Å off the site.", "The defect's own relaxation in HSE06 gained 0.02 eV at +2, 0.03 eV at +1 and 0.01 eV at 0.", "These further numbers aren't settled. By HSE06's own states, at +2, +1 and 0, the metastable (+1/0) lies 0.19 eV above the valence-band top, and (+2/+1) lies 0.35 eV inside the conduction band."], "on DD-RSH-CAM": ["Our DFT code then relaxed the perfect cell and three of the defect's structures in DD-RSH-CAM, on the same lattice but without dispersion forces. The perfect cell's atoms hardly moved. The valence-band top is the perfect cell's highest level, moved by DD-RSH-CAM's step from its k-point to the true top, and the gap of 0.5 eV is DD-RSH-CAM's by our DFT code. DD-RSH-CAM's share of exact exchange falls from 100% at short range to 8% at long range, which is the inverse of the crystal's electronic permittivity, and is half way between at 0.4 Å.", "At each structure's end our DFT code searched for a lower electronic state, with the net spin free. The atoms were held in that search, so it can miss a state that is lower only once they have moved. For the states that count it found none more than 0.03 eV lower.", "With r²SCAN+rVV10, VASP also relaxed the states that are stable or nearly so in a larger supercell, of 128 atoms whose images lie 17.2 Å apart, and corrected them likewise. That changed their energies by +0.02 eV at +2, +0.11 eV at +1 and +0.04 eV at 0. In that cell they and the perfect crystal were last relaxed with four k-points in place of one, which by itself changed their energies by up to 0.06 eV. DD-RSH-CAM wasn't run in that cell, and its energies at those charges are given the same changes. Any other charge takes the change of the nearest one that was repeated.", "As the Fermi level rises through the gap, the defect's charge seems to go from +2 to 0. (+2/0) isn't settled: at a charge of +1, no sure result came of the search for a distortion that traps its electron. Whatever that state's energy, the charges +2 and 0 cross 0.42 eV above the valence-band top and 0.12 eV below the conduction-band bottom. The charge of 0 may not be stable at all, since the state at a charge of +1 may lie lower. No negative state was found to be stable in the gap.", "Counting from the valence-band top, the study from r²SCAN+rVV10's energies, in HSE06's gap of 0.4 eV, has (+2/0) unsettled at 0.32 eV.", "At a charge of +2, it has 2 In at 2.21 Å, where As had 4 In at 2.63 Å (of which 2 In are now 3.67 to 3.70 Å away), and lies 0.8 Å off the site. At a charge of 0, it has 2 In at 2.20 Å, where As had 4 In at 2.63 Å (of which 2 In are now 3.11 to 3.14 Å away), and lies 1.2 Å off the site.", "The defect's own relaxation in DD-RSH-CAM gained 0.03 eV at +2, 0.05 eV at +1 and 0.03 eV at 0.", "No run was made at a negative charge, since the search stops where PBEsol shows no level of the defect's own for more electrons, so such a state isn't ruled out. No sure result came of the search for a distortion that traps an electron at a charge of +2, so a lower state at a charge of +1 may have been missed.", "These further numbers aren't settled. By DD-RSH-CAM's own states, at +2, +1 and 0, (+2/+1) lies 0.18 eV inside the conduction band."]}, "run_times": ["HSE06 single point, with a search for lower states, in our DFT code (54 atoms): 15 s on one H200.", "HSE06 relaxation, with a search for lower states, in our DFT code, 4 runs (54 atoms): 16 to 25 s each on one H200.", "HSE06 band edges of the host in our DFT code (2 atoms): 7 s on 16 vCPUs (AMD EPYC).", "DD-RSH-CAM single point, with a search for lower states, in our DFT code (54 atoms): 24 s on one H200.", "DD-RSH-CAM relaxation, with a search for lower states, in our DFT code, 4 runs (54 atoms): 14 to 35 s each on one H200.", "DD-RSH-CAM band edges of the host in our DFT code (2 atoms): 34 s on 16 vCPUs (Intel Xeon).", "HSE06 single point of a reference in our DFT code, 2 runs (2 atoms): 5 to 57 s each on 8 vCPUs (AMD EPYC).", "r²SCAN+rVV10 single point, with a search for lower states, in our DFT code, 3 runs (54 atoms): 59 to 125 s each on 8 vCPUs (AMD EPYC, Intel Xeon).", "r²SCAN+rVV10 single point of a reference in our DFT code, 2 runs (2 atoms): 4 to 6 s each on 8 vCPUs (AMD EPYC)."]}